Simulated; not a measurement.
{"formula": "KLiZrS3", "space_group": "P2_1/m", "property": "band gap", "method": {"name": "HSE06, without phonons or spin–orbit coupling, but for the values that name the coupling", "program": "dft", "known_error": "In our tests on 150 semiconductors to which it gave 1 to 4 eV, HSE06 missed the measured gap by 0.3 eV on average, and was up to about 1 eV too narrow in ionic ones."}, "notes": ["HSE06's band edges were sought on its k-mesh, at points where the ground state's bands lie at or near their edges, and where its own levels pointed to a narrower gap. So a place that symmetry doesn't fix is usually taken from those bands, and is only rough.", "Coordinates of k are in the reciprocal axes of the conventional cell."], "structure": {"cell": {"a": 8.537, "b": 3.831, "c": 8.991, "beta": 108.4}, "sites": [["K", "2e", 0.2138, 0.25, 0.2539], ["Li", "2e", 0.0766, 0.25, 0.5992], ["Zr", "2e", 0.6775, 0.25, 0.1584], ["S", "2e", 0.1329, 0.25, 0.8728], ["S", "2e", 0.5348, 0.25, 0.8482], ["S", "2e", 0.7853, 0.25, 0.4483]], "relaxed_in": "r²SCAN", "starting_structure": "a calculated one from the Alexandria database"}, "values": {"band_gap_eV": 2.4, "gap_type": "indirect", "valence_top_at": "near k = (0.5, 0.09, −0.5)", "conduction_bottom_at": "zone-boundary point k = (0, 0, 0.5)", "least_direct_gap_eV": 2.43, "least_direct_gap_at": "Γ", "band_gap_with_spin_orbit_eV": 2.4}, "ground_state": {"method": "r²SCAN", "program": "dft", "energy_above_hull_meV_per_atom": 11, "band_gap_eV": 1.85, "magnetic_order": "none"}, "notes_on_the_results": {"notes": ["Spin–orbit coupling doesn't change the gap in r²SCAN on this structure, and so is taken not to change HSE06's."]}, "run_times": {"this_property": ["HSE06 single point with band energies (12 atoms, 48 k-points, bands at 3 k-points): 29 s on 16 vCPUs (Intel Xeon).", "r²SCAN+SOC single point with band energies (12 atoms, 36 k-points, with a search for the band edges over many further k-points): 5 s on 16 vCPUs (AMD EPYC).", "Together these used 9.1 vCPU-minutes.", "Of these, the runs added for a study of the band edges with spin–orbit coupling (methods run: r²SCAN+SOC) used 80 vCPU-seconds.", "A calculation may also rest on runs that weren't added for it."]}}